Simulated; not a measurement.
{"formula": "CaAg2SiS4", "space_group": "I222", "property": "infrared spectrum", "method": {"name": "r²SCAN, from the harmonic vibrations at Γ and the Born charges", "program": "dft", "known_error": "In our tests of r²SCAN on 200 measured infrared and Raman lines of 41 crystals, half of the frequencies were within 1.6% and nine in ten within 7%, soft ones worst, but no intensity was compared with a measurement."}, "notes": ["By symmetry, the optical modes are 4A, seen in Raman spectra alone; and 6B1 + 5B2 + 6B3, seen in both Raman and infrared spectra.", "Only a few kinds of bond are examined in naming a mode's motion, so it may also stretch others.", "The lines are at their harmonic, transverse frequencies. Stability away from Γ wasn't calculated. Intensities are areas, averaged over directions and for a mole of the formula as it's written. A relative one has the largest as 100, and is null where symmetry forbids the line. Brackets give the direction of the field that is absorbed. Only the main shares of the kinetic energy are given.", "The remaining notes are on the crystal's structure and ground state.", "r²SCAN puts Cu's and Ag's filled d levels too high, so such a compound's gap is typically 0.6 to 1.1 eV too narrow, and can close."], "caution": "Some of these results are doubtful; see the notes after them.", "values": {"infrared_active_lines": 17, "strongest_line_cm-1": 504, "its_intensity_km_per_mol": 600, "total_intensity_km_per_mol": 2907, "highest_polar_longitudinal_frequency_cm-1": 534, "lines": [{"frequency_cm-1": 52, "symmetry": "B2 (∥ b)", "relative_intensity": 2, "raman_active": true, "kinetic_energy": "Ag 47%, S 33%"}, {"frequency_cm-1": 57, "symmetry": "A", "relative_intensity": null, "raman_active": true, "kinetic_energy": "Ag 100%"}, {"frequency_cm-1": 60, "symmetry": "B3 (∥ a)", "relative_intensity": 0, "raman_active": true, "kinetic_energy": "Ag 80%"}, {"frequency_cm-1": 61, "symmetry": "B1 (∥ c)", "relative_intensity": 0, "raman_active": true, "kinetic_energy": "Ca 38%, Ag 31%, S 27%"}, {"frequency_cm-1": 75, "symmetry": "B3 (∥ a)", "relative_intensity": 11, "raman_active": true, "kinetic_energy": "Ca 67%, Ag 21%"}, {"frequency_cm-1": 90, "symmetry": "B1 (∥ c)", "relative_intensity": 41, "raman_active": true, "kinetic_energy": "Ag 41%, Ca 28%, S 25%"}, {"frequency_cm-1": 99, "symmetry": "B1 (∥ c)", "relative_intensity": 11, "raman_active": true, "kinetic_energy": "Ag 60%, Ca 18%, S 15%"}, {"frequency_cm-1": 133, "symmetry": "B3 (∥ a)", "relative_intensity": 28, "raman_active": true, "kinetic_energy": "S 60%, Ag 19%"}, {"frequency_cm-1": 183, "symmetry": "B1 (∥ c)", "relative_intensity": 0, "raman_active": true, "kinetic_energy": "S 82%", "motion": "turns SiS₄ groups"}, {"frequency_cm-1": 193, "symmetry": "A", "relative_intensity": null, "raman_active": true, "kinetic_energy": "S 100%", "motion": "bends SiS₄ groups"}, {"frequency_cm-1": 194, "symmetry": "B3 (∥ a)", "relative_intensity": 0, "raman_active": true, "kinetic_energy": "S 63%, Ag 23%"}, {"frequency_cm-1": 195, "symmetry": "B2 (∥ b)", "relative_intensity": 56, "raman_active": true, "kinetic_energy": "Ca 74%, S 20%"}, {"frequency_cm-1": 229, "symmetry": "A", "relative_intensity": null, "raman_active": true, "kinetic_energy": "S 100%", "motion": "bends SiS₄ groups"}, {"frequency_cm-1": 235, "symmetry": "B2 (∥ b)", "relative_intensity": 1, "raman_active": true, "kinetic_energy": "S 98%", "motion": "turns SiS₄ groups"}, {"frequency_cm-1": 263, "symmetry": "B2 (∥ b)", "relative_intensity": 23, "raman_active": true, "kinetic_energy": "S 81%, Si 18%", "motion": "bends SiS₄ groups"}, {"frequency_cm-1": 284, "symmetry": "B3 (∥ a)", "relative_intensity": 23, "raman_active": true, "kinetic_energy": "S 85%", "motion": "bends SiS₄ groups"}, {"frequency_cm-1": 291, "symmetry": "B1 (∥ c)", "relative_intensity": 18, "raman_active": true, "kinetic_energy": "S 81%", "motion": "bends SiS₄ groups"}, {"frequency_cm-1": 390, "symmetry": "A", "relative_intensity": null, "raman_active": true, "kinetic_energy": "S 100%", "motion": "stretches Si–S symmetrically"}, {"frequency_cm-1": 501, "symmetry": "B2 (∥ b)", "relative_intensity": 84, "raman_active": true, "kinetic_energy": "Si 63%, S 37%", "motion": "stretches Si–S antisymmetrically"}, {"frequency_cm-1": 504, "symmetry": "B3 (∥ a)", "relative_intensity": 100, "raman_active": true, "kinetic_energy": "Si 60%, S 40%", "motion": "stretches Si–S antisymmetrically"}, {"frequency_cm-1": 508, "symmetry": "B1 (∥ c)", "relative_intensity": 83, "raman_active": true, "kinetic_energy": "Si 61%, S 39%", "motion": "stretches Si–S antisymmetrically"}]}, "structure": {"cell": {"a": 6.815, "b": 7.096, "c": 7.027}, "sites": [["Ag", "4g", 0, 0.2876, 0], ["Ca", "2b", 0.5, 0, 0], ["Si", "2c", 0, 0, 0.5], ["S", "8k", 0.1801, 0.1734, 0.3242]], "relaxed_in": "r²SCAN", "starting_structure": "a calculated one, made by putting other elements into a structure from the Materials Project or the Crystallography Open Database and relaxing it with the learned potential PET-OMat"}, "ground_state": {"method": "r²SCAN", "program": "dft", "energy_above_hull_meV_per_atom": 32, "magnetic_order": "none"}, "notes_on_the_results": {"notes": ["The second strongest line, at 501 cm⁻¹, is 84% as strong as the strongest, so a small error could make them change places.", "The Born charges, as means over directions and each element's atoms, are 1.10 for Ag, 2.67 for Ca, 2.85 for Si and −1.93 for S. A line's dipole needn't follow from the mean Born charges, since their principal values run from 0.59 to 1.49 for Ag and from −2.63 to −1.42 for S."]}, "run_times": {"this_property": ["r²SCAN DFPT Γ-point phonons, permittivity and Born charges with their ground state (8 atoms, 5×5×5 k-mesh, further k-points of its own for the field's response): 46 s on 16 vCPUs (Intel Xeon)."]}}